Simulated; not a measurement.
{"formula": "CaLa2I6", "space_group": "C2/m", "property": "magnetic ground state among collinear orders", "method": {"name": "r²SCAN+rVV10", "program": "dft", "known_error": "On insulators without a U in our tests, it told rightly whether a magnet has a net moment or is an antiferromagnet in 124 of 135, missed measured ordered moments by 0.4 μB on average, and gave an order to 9 of 22 that really have none. Its competing phases and elements may have used any of our builds. Put on one zero, their energies agreed within 0.13 meV per atom in nine of ten, but about one magnetic run in fifty ended in another state."}, "notes": ["The moments are spins alone, and a site's is that within a sphere whose radius is about 0.4 of its atom's shortest bond.", "The values with spin–orbit coupling rest on a further run, with no atom moved and the spins started along c. All the others leave it out."], "caution": "Some of these results are doubtful; see the notes after them.", "values": {"magnetic_order": "antiferromagnetic", "kind_of_order_is_decided_in_this_method": false, "net_moment_μB_per_formula_unit": 0.0, "site_moments_μB": {"La": [0.42, -0.42]}, "with_spin_orbit": {"sizes_of_spin_moments_μB": {"La": 0.41}}, "without_it_on_the_same_k_points": {"sizes_of_spin_moments_μB": {"La": 0.42}}, "list_of_orders": [{"order": "the ground state's order (spins opposed in none of the La–La pairs at 3.84 Å, all at 7.53 Å and all at 8.33 Å)", "energy_meV_per_magnetic_atom": -0.6}, {"order": "spins opposed in none of the La–La pairs at 3.84 Å, none at 7.53 Å and all at 8.33 Å", "energy_meV_per_magnetic_atom": -0.4}, {"order": "parallel spins", "energy_meV_per_magnetic_atom": 0}, {"order": "spins opposed in none of the La–La pairs at 3.84 Å, all at 7.53 Å and none at 8.33 Å", "energy_meV_per_magnetic_atom": 0.0}]}, "structure": {"cell": {"a": 16.733, "b": 4.317, "c": 10.631, "beta": 106.58}, "sites": [["Ca", "2a", 0, 0, 0], ["La", "4i", 0.3171, 0, 0.6398], ["I", "4i", 0.0294, 0, 0.3049], ["I", "4i", 0.3242, 0, 0.3366], ["I", "4i", 0.3612, 0, 0.9655]], "relaxed_in": "r²SCAN+rVV10", "starting_structure": "a calculated one from the Alexandria database"}, "ground_state": {"method": "r²SCAN+rVV10", "program": "dft", "energy_above_hull_meV_per_atom": 28}, "notes_on_the_results": {"notes": ["By their coarse meshes of k-points, the list's energies can be several meV off.", "The magnetic order is undecided, since the lowest states are too close to rank with confidence. One of them has a net moment of 2.0 μB per formula unit, and the values are for another. Spins are parallel out to 7.21 Å, and opposed in all of the La–La pairs at 7.53 Å and in all at 8.33 Å. The spins form (100) layers 2.1 to 5.9 Å apart, two up and two down.", "This is the lowest state found from 19 collinear starts. The list's distances and energies, per La, are from rougher runs with fewer k-points, on the structure relaxed from parallel spins. With the full k-points, and relaxed only where that promised a gain, this state lies 0.5 meV per La below parallel spins. Relaxing this order promised next to no gain, so its structure is the one to which the parallel start relaxed. The gap depends on the order: in r²SCAN+rVV10 and on the same k-points, another state, with a net moment of 2.0 μB per formula unit, has a gap that is 0.12 eV narrower. The list leaves out further states, from +7.0 up.", "The ground state's band edges weren't searched for again with spin–orbit coupling, so its gap with that may be too wide.", "In r²SCAN+rVV10, a gap as narrow as this crystal's is often half the real one, or less."]}}